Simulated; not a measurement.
{"subject": "A step of wet etching: the Si–Ge bond of Si(OH)F₂–GeH₃, attacked in water by water, with 3 further water molecules", "context": "The cluster is a free molecule that stands for one site of SiGe, with no lattice to hold it. The etchant is met in rinses and every aqueous bath. Clusters and etchants are crossed systematically, so this needn't be a workable etch, and one step's rate isn't a film's etch rate.", "cluster_smiles": "O[Si:1](F)(F)[GeH3:2]", "etchant_smiles": "[OH2:3]", "numbered_atoms": "1 is the centre, 2 leaves it, and 3 or an atom like it attacks. Protons on N, O, S and halogens are free to move, so the names are of the starting forms.", "total_charge": 0, "method": {"search": "A learned potential (OrbMol-v2), with a correction for the solvent that we fitted to DFT, searched at random for the complexes, intermediates and saddles, with protons passing directly or by way of the other molecules. It kept only paths on which the named etchant breaks the named bond, though a water may bind the centre too, and which leave the cluster's other bonds whole. So an attack by another of the molecules, on another bond or on a capping group may be faster. Most of that search ran on a quicker network that we taught to copy the potential, which then refined the lowest. All structures are closed shells, so no path by way of radicals, or of the solid's own electrons and holes, was searched.", "structures_and_vibrations": "B3LYP-D4 in PySCF, in a C-PCM continuum of water with SMD's radii (but at least 2 Å for metals), then converged the lowest candidates, followed each saddle downhill to both its ends by relaxations in short steps, and gave the vibrations, by differences of its forces. Its basis is def2-SVP on H to F, and def2-TZVP on heavier atoms without the main groups' f functions, with diffuse functions on N, chalcogens and halogens. Every structure, vibration and energy here is from DFT or beyond. ", "energies": "Final energies are single points by PySCF, in the def2-TZVPD basis with density fitting, in SMD's continuum of water at 25 °C, with SMD18's radii for Br and I and at least 2 Å for each metal. Elements past Kr have def2's scalar-relativistic core potentials, and there is no other relativity, no spin–orbit coupling and no counterpoise correction. The second continuum is C-PCM, with 1.2 times the van der Waals radii (1.32 Å for H, and at least 2.4 Å for metals) and no surface tensions. The values in a vacuum are on the same structures. There most ions with two or more negative charges don't bind their last electrons, which only the basis holds in. CCSD(T) is a composite estimate of its basis limit in a vacuum, with ωB97M-V's solvation energy added: Hartree–Fock in quadruple zeta, MP2's correlation extrapolated from triple and quadruple zeta (both by PySCF), and Psi4's DLPNO-CCSD(T) less its local MP2 in triple zeta, with its normal cut-offs, but for a tight one on pairs and looser ones on triples. The bases are jun-cc-pV(n+d)Z for H, B to F and Al to Cl, cc-pwCVnZ for the d block, and aug-cc-pwCVnZ less its highest diffuse shell for the heavier p block, with core potentials from Cu on. The d block's outer cores and the heavier p block's d shells are correlated, and other cores are frozen. On 14 small reactions of ours, the local approximation was 0.014 eV (0.6% of their mean size) from canonical CCSD(T) on average, and at most 0.04 eV (3%), and bound every complex a little too weakly.", "charges_and_bond_orders": "Charges, Wiberg's bond orders (both in intrinsic atomic orbitals) and frontier levels are ωB97M-V's in SMD. Atoms are numbered by their lines in that point's own structure, and angles are in degrees.", "free_energies": "A free energy adds to each method's energy the zero-point and thermal terms of a rigid rotor and harmonic oscillator, with Grimme's free-rotor entropy for soft modes, at 1 mol/L. Each state is the lowest arrangement that was found for it, with no symmetry number or entropy of conformers, so values are for one bond. Changes of conformer and of hydrogen bonds, the moves of protons away from an intermediate's centre or within the reactants' and products' complexes, and a metal's uptake of water are all taken to be fast.", "barriers_and_rates": "The barrier is the largest rise in free energy along the path, from the separate reactants, their complex, or any intermediate that is reached before that rise's top. B3LYP-D4, with estimated thermal terms, judges which minima off the path are so reached. But where such a minimum seemed deep enough to raise the barrier, and its way in lay within about 30 kJ/mol of that top, ωB97M-V at 25 °C settles it for all methods. Every method's barrier is along the path that is lowest by ωB97M-V, which needn't be its own lowest. Rates are Eyring's, with no tunnelling or recrossing. The continuum is that of pure water at 25 °C at every temperature, which is a rough stand-in for a hot or concentrated bath, and its own entropy is counted in the energy. Bringing molecules together costs a gas's entropy here, so a barrier from the separate reactants probably grows too fast with temperature, by roughly 15 kJ/mol in 100 K, and these rates give no reliable activation energy."}, "known_errors": "These calculations missed their check against measurements, in every method. On 31 measured rates of molecules in water, ωB97M-V's barriers are 13 kJ/mol (17%) off on average, which is over a hundredfold in rate. It orders 49 of 53 clearly different pairs of molecules' rates rightly, but its differences are about as far off as the measured ones are large. Against 19 etch rates of Si, Ge and their compounds, each taken as one site's barrier, it's 27 kJ/mol (30%) off, and orders only 16 of 21 clear pairs rightly, so it doesn't predict selectivities. Its 22 activation energies are 30 kJ/mol (51%) too low on average. No molecule tested an oxidation, fluoride's attack on Si, or any bond of Si or Ge but Si–O, and nothing tested HfO₂, ZrO₂, a low-k film or any III–V compound but AlN. For bonds of Ge, ωB97M-V rightly makes SiGe slower than Si in TMAH, but with a barrier 40 kJ/mol (46%) too high. That of Ge in H₂O₂ is 57 (83%) too high, which wrongly makes it slower than Si there, though it really etches far faster. In our own tests, three new searches in place of the one, with an earlier and less thorough way of following them up, moved 102 barriers by 4 kJ/mol (6%) on average, 13 of them by over 10, and by at most 26. Converging and vibrating the structures again in a triple-zeta basis on every atom moved 21 smaller cases' barriers by 1.2 kJ/mol (1.4%) on average, and by at most 4. The forces leave out the grid's response. Adding it, on a finer grid, moved 34 structures' free energies by 0.3 kJ/mol on average (0.4% of a typical barrier), and by at most 3.", "separate_reactants": {"about": "The zero of every level is the cluster alone at 1 mol/L, and the etchant together with its waters at 13.8 mol/L, which is pure water's 55.3 shared among such clusters, each in the continuum.", "cluster": {"centre": "Si2", "centre's_charge": 1.66, "centre's_neighbours": [{"atoms": "Si2–Ge5", "group": "GeH₃, which leaves", "length_ang": 2.372, "bond_order": 0.93, "charge": 0.19}, {"atoms": "Si2–O1", "group": "OH", "length_ang": 1.623, "bond_order": 0.81, "charge": -0.9, "hydrogen_bonds_accepted": 0, "angle_from_the_leaving_atom": 111}, {"atoms": "Si2–F3", "group": "F", "length_ang": 1.617, "bond_order": 0.62, "charge": -0.59, "hydrogen_bonds_accepted": 0, "angle_from_the_leaving_atom": 112}, {"atoms": "Si2–F4", "group": "F", "length_ang": 1.617, "bond_order": 0.62, "charge": -0.59, "hydrogen_bonds_accepted": 0, "angle_from_the_leaving_atom": 112}], "highest_filled_eV": -10.792, "lowest_empty_eV": 0.798}, "etchant_with_its_waters": {"molecules": "4 H₂O", "highest_filled_eV": -11.552}}, "mechanism": "associative: the centre takes a new group, and the bond breaks afterwards", "lowest_path_found": [{"point": "the reactants' complex", "molecules": "GeSiH₄OF₂ + 4 H₂O", "free_energy_at_25_C_kJ_per_mol": {"ωB97M-V": 14.7, "PBE0-D3(BJ)": 8.5, "r²SCAN-D4": 7.8, "LC-ωPBE-D3(BJ)": 13.0, "ωB97M-V in C-PCM": 17.1}, "energy_without_thermal_terms_by_ωB97M-V_kJ_per_mol": -31.0, "centre": "Si2", "centre's_charge": 1.66, "centre's_neighbours": [{"atoms": "Si2–Ge5", "group": "GeH₃, which leaves", "length_ang": 2.378, "bond_order": 0.92, "charge": 0.16}, {"atoms": "Si2–O1", "group": "OH", "length_ang": 1.616, "bond_order": 0.81, "charge": -0.92, "hydrogen_bonds_accepted": 1, "angle_from_the_leaving_atom": 117}, {"atoms": "Si2–F3", "group": "F", "length_ang": 1.619, "bond_order": 0.62, "charge": -0.59, "hydrogen_bonds_accepted": 0, "angle_from_the_leaving_atom": 110}, {"atoms": "Si2–F4", "group": "F", "length_ang": 1.616, "bond_order": 0.63, "charge": -0.58, "hydrogen_bonds_accepted": 0, "angle_from_the_leaving_atom": 112}], "imaginary_modes_counted_as_real_per_cm": ["21i"]}, {"point": "saddle 1", "what": "Between the two ends of its descents, Si2–O6 forms, H14 moves from O6 to O7 and H17 moves from O7 to O8.", "unstable_mode_per_cm": "496i", "that_mode_mostly_changes": ["O7–H17", "O8–H17"], "free_energy_at_25_C_kJ_per_mol": {"ωB97M-V": 51.5, "PBE0-D3(BJ)": 45.2, "r²SCAN-D4": 36.1, "LC-ωPBE-D3(BJ)": 47.4, "ωB97M-V in C-PCM": 63.2}, "energy_without_thermal_terms_by_ωB97M-V_kJ_per_mol": 3.0, "centre": "Si2", "centre's_charge": 1.65, "centre's_neighbours": [{"atoms": "Si2–Ge5", "group": "GeH₃, which leaves", "length_ang": 2.403, "bond_order": 0.85, "charge": 0.09}, {"atoms": "Si2–O1", "group": "OH", "length_ang": 1.677, "bond_order": 0.71, "charge": -0.92, "hydrogen_bonds_accepted": 0, "angle_from_the_leaving_atom": 123}, {"atoms": "Si2–F3", "group": "F", "length_ang": 1.66, "bond_order": 0.57, "charge": -0.61, "hydrogen_bonds_accepted": 0, "angle_from_the_leaving_atom": 123}, {"atoms": "Si2–F4", "group": "F", "length_ang": 1.72, "bond_order": 0.48, "charge": -0.66, "hydrogen_bonds_accepted": 0, "angle_from_the_leaving_atom": 89}, {"atoms": "Si2–O6", "group": "OH", "length_ang": 1.808, "bond_order": 0.51, "charge": -0.85, "hydrogen_bonds_accepted": 2, "angle_from_the_leaving_atom": 90}], "other_changing_bonds": [{"atoms": "O6–H14", "length_ang": 1.584, "bond_order": 0.16}, {"atoms": "O7–H17", "length_ang": 1.239, "bond_order": 0.39}, {"atoms": "O8–H17", "length_ang": 1.182, "bond_order": 0.45}]}, {"point": "intermediate 1", "what": "an adduct", "molecules": "GeSiH₅O₂F₂⁻ + H₃O⁺ + 2 H₂O", "free_energy_at_25_C_kJ_per_mol": {"ωB97M-V": 32.6, "PBE0-D3(BJ)": 29.9, "r²SCAN-D4": 20.6, "LC-ωPBE-D3(BJ)": 32.5, "ωB97M-V in C-PCM": 38.1}, "energy_without_thermal_terms_by_ωB97M-V_kJ_per_mol": -28.0, "centre": "Si2", "centre's_charge": 1.62, "centre's_neighbours": [{"atoms": "Si2–Ge5", "group": "GeH₃, which leaves", "length_ang": 2.394, "bond_order": 0.87, "charge": 0.12}, {"atoms": "Si2–O1", "group": "OH", "length_ang": 1.704, "bond_order": 0.65, "charge": -0.85, "hydrogen_bonds_accepted": 1, "angle_from_the_leaving_atom": 122}, {"atoms": "Si2–F3", "group": "F", "length_ang": 1.743, "bond_order": 0.45, "charge": -0.63, "hydrogen_bonds_accepted": 1, "angle_from_the_leaving_atom": 89}, {"atoms": "Si2–F4", "group": "F", "length_ang": 1.732, "bond_order": 0.47, "charge": -0.66, "hydrogen_bonds_accepted": 0, "angle_from_the_leaving_atom": 92}, {"atoms": "Si2–O8", "group": "OH", "length_ang": 1.691, "bond_order": 0.68, "charge": -0.88, "hydrogen_bonds_accepted": 1, "angle_from_the_leaving_atom": 123}]}, {"point": "saddle 2", "what": "Between the two ends of its descents, Si2–Ge5 breaks.", "unstable_mode_per_cm": "82i", "that_mode_mostly_changes": ["Si2–Ge5"], "free_energy_at_25_C_kJ_per_mol": {"ωB97M-V": 69.6, "PBE0-D3(BJ)": 67.7, "r²SCAN-D4": 58.0, "LC-ωPBE-D3(BJ)": 87.7, "ωB97M-V in C-PCM": 77.8}, "energy_without_thermal_terms_by_ωB97M-V_kJ_per_mol": 28.0, "centre": "Si2", "centre's_charge": 2.01, "centre's_neighbours": [{"atoms": "Si2–Ge5", "group": "GeH₃, which leaves", "length_ang": 3.332, "bond_order": 0.17, "charge": -0.39}, {"atoms": "Si2–O1", "group": "OH", "length_ang": 1.631, "bond_order": 0.75, "charge": -0.87, "hydrogen_bonds_accepted": 1, "angle_from_the_leaving_atom": 79}, {"atoms": "Si2–F3", "group": "F", "length_ang": 1.6, "bond_order": 0.64, "charge": -0.57, "hydrogen_bonds_accepted": 0, "angle_from_the_leaving_atom": 79}, {"atoms": "Si2–F4", "group": "F", "length_ang": 1.609, "bond_order": 0.62, "charge": -0.59, "hydrogen_bonds_accepted": 0, "angle_from_the_leaving_atom": 179}, {"atoms": "Si2–O8", "group": "OH", "length_ang": 1.631, "bond_order": 0.75, "charge": -0.87, "hydrogen_bonds_accepted": 1, "angle_from_the_leaving_atom": 79}], "other_imaginary_modes_counted_as_real_per_cm": ["26i"]}, {"point": "intermediate 2", "what": "an intermediate with the bond broken and a new group on the centre", "molecules": "SiH₂O₂F₂ + GeH₃⁻ + H₃O⁺ + 2 H₂O", "free_energy_at_25_C_kJ_per_mol": {"ωB97M-V": 53.3, "PBE0-D3(BJ)": 47.0, "r²SCAN-D4": 35.9, "LC-ωPBE-D3(BJ)": 69.9, "ωB97M-V in C-PCM": 62.4}, "energy_without_thermal_terms_by_ωB97M-V_kJ_per_mol": 10.9, "centre": "Si2", "centre's_charge": 2.06, "centre's_neighbours": [{"atoms": "Si2–Ge5", "group": "GeH₃, which leaves", "length_ang": 4.279, "bond_order": 0, "charge": -0.3}, {"atoms": "Si2–O1", "group": "OH", "length_ang": 1.605, "bond_order": 0.82, "charge": -0.93, "hydrogen_bonds_accepted": 0, "angle_from_the_leaving_atom": 137}, {"atoms": "Si2–F3", "group": "F", "length_ang": 1.603, "bond_order": 0.63, "charge": -0.58, "hydrogen_bonds_accepted": 0, "angle_from_the_leaving_atom": 72}, {"atoms": "Si2–F4", "group": "F", "length_ang": 1.6, "bond_order": 0.64, "charge": -0.58, "hydrogen_bonds_accepted": 0, "angle_from_the_leaving_atom": 115}, {"atoms": "Si2–O6", "group": "OH", "length_ang": 1.611, "bond_order": 0.79, "charge": -0.91, "hydrogen_bonds_accepted": 1, "angle_from_the_leaving_atom": 38}]}, {"point": "saddle 3", "what": "Between the two ends of its descents, H14 moves from O6 to Ge5 and H15 moves from O8 to O6.", "unstable_mode_per_cm": "642i", "that_mode_mostly_changes": ["Ge5–H14", "O6–H14"], "free_energy_at_25_C_kJ_per_mol": {"ωB97M-V": 51.1, "PBE0-D3(BJ)": 42.6, "r²SCAN-D4": 29.0, "LC-ωPBE-D3(BJ)": 64.2, "ωB97M-V in C-PCM": 58.9}, "energy_without_thermal_terms_by_ωB97M-V_kJ_per_mol": 15.6, "note": "By ωB97M-V, with the thermal terms, it lies under a neighbouring minimum, and so is no barrier from that side.", "centre": "Si2", "centre's_charge": 2.05, "centre's_neighbours": [{"atoms": "Si2–Ge5", "group": "GeH₃, which leaves", "length_ang": 4.196, "bond_order": 0, "charge": -0.19}, {"atoms": "Si2–O1", "group": "OH", "length_ang": 1.61, "bond_order": 0.81, "charge": -0.93, "hydrogen_bonds_accepted": 0, "angle_from_the_leaving_atom": 137}, {"atoms": "Si2–F3", "group": "F", "length_ang": 1.607, "bond_order": 0.62, "charge": -0.59, "hydrogen_bonds_accepted": 0, "angle_from_the_leaving_atom": 72}, {"atoms": "Si2–F4", "group": "F", "length_ang": 1.604, "bond_order": 0.63, "charge": -0.59, "hydrogen_bonds_accepted": 0, "angle_from_the_leaving_atom": 115}, {"atoms": "Si2–O6", "group": "OH", "length_ang": 1.602, "bond_order": 0.82, "charge": -0.94, "hydrogen_bonds_accepted": 1, "angle_from_the_leaving_atom": 38}], "other_changing_bonds": [{"atoms": "Ge5–H14", "length_ang": 1.944, "bond_order": 0.43}, {"atoms": "O6–H14", "length_ang": 1.153, "bond_order": 0.47}, {"atoms": "O6–H15", "length_ang": 1.561, "bond_order": 0.16}, {"atoms": "O8–H15", "length_ang": 1.022, "bond_order": 0.66}]}, {"point": "the products' complex", "molecules": "SiH₂O₂F₂ + GeH₄ + 3 H₂O", "free_energy_at_25_C_kJ_per_mol": {"ωB97M-V": -89.4, "PBE0-D3(BJ)": -79.9, "r²SCAN-D4": -92.8, "LC-ωPBE-D3(BJ)": -83.8, "ωB97M-V in C-PCM": -88.0}, "energy_without_thermal_terms_by_ωB97M-V_kJ_per_mol": -124.3, "centre": "Si2", "centre's_charge": 2.05, "centre's_neighbours": [{"atoms": "Si2–Ge5", "group": "GeH₄, which leaves", "length_ang": 4.216, "bond_order": 0, "charge": 0.39}, {"atoms": "Si2–O1", "group": "OH", "length_ang": 1.604, "bond_order": 0.82, "charge": -0.93, "hydrogen_bonds_accepted": 0}, {"atoms": "Si2–F3", "group": "F", "length_ang": 1.605, "bond_order": 0.62, "charge": -0.59, "hydrogen_bonds_accepted": 0}, {"atoms": "Si2–F4", "group": "F", "length_ang": 1.605, "bond_order": 0.62, "charge": -0.59, "hydrogen_bonds_accepted": 0}, {"atoms": "Si2–O6", "group": "OH", "length_ang": 1.599, "bond_order": 0.83, "charge": -0.94, "hydrogen_bonds_accepted": 0}], "imaginary_modes_counted_as_real_per_cm": ["15i"]}], "barrier": {"at_25_C_kJ_per_mol": {"ωB97M-V": 69.6, "PBE0-D3(BJ)": 67.7, "r²SCAN-D4": 58.0, "LC-ωPBE-D3(BJ)": 87.7, "ωB97M-V in C-PCM": 77.8}, "range_over_the_methods_kJ_per_mol": 29.7, "that_range_as_percent_of_ωB97M-V's_barrier": 43, "by_ωB97M-V_it_runs": "from the separate reactants to saddle 2", "its_parts_by_ωB97M-V_kJ_per_mol": {"energy_in_a_vacuum": 113.1, "the_continuum": -85.1, "zero_point_energy": -0.6, "thermal_enthalpy": -0.8, "minus_T_times_entropy": 42.9}, "the_same_rise_by_the_structures'_B3LYP-D4_kJ_per_mol": 79.3}, "rates": [{"celsius": 25, "barrier_by_ωB97M-V_kJ_per_mol": 69.6, "log10_of_the_rate_per_second_in_pure_water": {"ωB97M-V": 0.6, "PBE0-D3(BJ)": 0.9, "r²SCAN-D4": 2.6, "LC-ωPBE-D3(BJ)": -2.6, "ωB97M-V in C-PCM": -0.8}}, {"celsius": 80, "barrier_by_ωB97M-V_kJ_per_mol": 78.5, "log10_of_the_rate_per_second_in_pure_water": {"ωB97M-V": 1.3, "PBE0-D3(BJ)": 1.5, "r²SCAN-D4": 3.0, "LC-ωPBE-D3(BJ)": -1.4, "ωB97M-V in C-PCM": 0.0}}, {"celsius": 160, "barrier_by_ωB97M-V_kJ_per_mol": 91.8, "log10_of_the_rate_per_second_in_pure_water": {"ωB97M-V": 1.9, "PBE0-D3(BJ)": 2.1, "r²SCAN-D4": 3.3, "LC-ωPBE-D3(BJ)": -0.3, "ωB97M-V in C-PCM": 0.9}}], "other_minima": [{"point": "intermediate 3", "what": "an adduct", "molecules": "GeSiH₆O₂F₂ + 3 H₂O", "free_energy_at_25_C_kJ_per_mol": {"ωB97M-V": 23.9, "PBE0-D3(BJ)": 27.3, "r²SCAN-D4": 21.1, "LC-ωPBE-D3(BJ)": 27.4, "ωB97M-V in C-PCM": 26.9}, "energy_without_thermal_terms_by_ωB97M-V_kJ_per_mol": -29.9, "centre": "Si2", "centre's_charge": 1.63, "centre's_neighbours": [{"atoms": "Si2–Ge5", "group": "GeH₃, which leaves", "length_ang": 2.386, "bond_order": 0.89, "charge": 0.14}, {"atoms": "Si2–O1", "group": "OH", "length_ang": 1.643, "bond_order": 0.78, "charge": -0.92, "hydrogen_bonds_accepted": 0, "angle_from_the_leaving_atom": 124}, {"atoms": "Si2–F3", "group": "F", "length_ang": 1.639, "bond_order": 0.59, "charge": -0.6, "hydrogen_bonds_accepted": 0, "angle_from_the_leaving_atom": 120}, {"atoms": "Si2–F4", "group": "F", "length_ang": 1.68, "bond_order": 0.52, "charge": -0.64, "hydrogen_bonds_accepted": 0, "angle_from_the_leaving_atom": 95}, {"atoms": "Si2–O8", "group": "OH₂", "length_ang": 2.061, "bond_order": 0.31, "charge": -0.73, "hydrogen_bonds_accepted": 0, "angle_from_the_leaving_atom": 84}]}], "net_reaction": {"about": "That bond's reaction with the neutral reagent, between separate molecules in the continuum with no explicit water, each at 1 mol/L but for water, which is pure. Against eight measured equilibria, ωB97M-V's net reactions are 28 kJ/mol (109%) too favourable for the four in which HF replaces a borate's OH, and 6 (47%) off on average for the rest.", "smiles": "O + O[Si](F)(F)[GeH3] >> O[Si](O)(F)F + [GeH4]", "free_energy_at_25_C_kJ_per_mol": {"ωB97M-V": -108.0, "PBE0-D3(BJ)": -95.1, "r²SCAN-D4": -109.6, "LC-ωPBE-D3(BJ)": -99.6, "CCSD(T)": -108.0, "ωB97M-V in C-PCM": -114.9}, "energy_without_thermal_terms_by_ωB97M-V_kJ_per_mol": -91.2}, "other_saddles_or_held_points": {"about": "These are the structures' own B3LYP-D4 energies, with no thermal terms, above the reactants' complex. None is on the paths above.", "list": [{"between": ["the reactants' complex", "intermediate 3"], "is_a_saddle": true, "energy_kJ_per_mol": 13.7, "changing_bonds_ang": ["Si–O 2.23"]}, {"between": ["intermediate 3", "intermediate 2"], "is_a_saddle": true, "energy_kJ_per_mol": 87.5, "changing_bonds_ang": ["Si–Ge 3.21", "O–H 1.03", "O–H 1.51"]}, {"between": ["the products' complex", "intermediate 1"], "is_a_saddle": true, "energy_kJ_per_mol": 90.1, "changing_bonds_ang": ["Si–Ge 3.22", "Ge–H 2.57"]}]}, "starts_in_the_search": 8366, "series": ["Si–GeH₃, with OH or F on the centre, in which what changes is the number of F groups on the centre", "Si(OH)F₂–GeH₃ with each etchant"], "structures_ang": {"the separate cluster": ["O -0.766 1.639 -0.743", "Si 0.452 0.703 -0.219", "F 1.569 0.578 -1.382", "F 1.257 1.480 0.949", "Ge -0.346 -1.411 0.504", "H -0.629 2.544 -1.069", "H 0.843 -2.242 1.009", "H -1.022 -2.110 -0.685", "H -1.358 -1.182 1.636"], "the reactants' complex": ["O 1.105 0.478 -1.300", "Si 0.571 -0.954 -1.826", "F 1.721 -1.648 -2.731", "F -0.575 -0.616 -2.913", "Ge -0.204 -2.490 -0.184", "O -0.784 2.531 -1.029", "O -2.097 0.946 0.792", "O 2.125 0.715 1.051", "O -0.085 0.422 2.560", "H 1.547 0.558 -0.382", "H -1.590 -2.047 0.308", "H 0.790 -2.501 0.987", "H -0.297 -3.892 -0.809", "H -1.241 2.701 -1.867", "H -0.080 1.883 -1.248", "H -2.284 0.107 0.344", "H -1.695 1.523 0.096", "H 2.730 -0.011 1.266", "H 1.346 0.601 1.661", "H -0.838 0.626 1.946", "H -0.162 1.067 3.279"], "saddle 1": ["O 0.087 2.275 2.120", "Si -0.026 2.117 0.455", "F -1.375 2.822 -0.208", "F 0.805 3.610 0.259", "Ge 1.665 1.054 -0.882", "O -0.930 0.553 0.540", "O 0.041 -1.646 1.523", "O -0.206 -2.947 -0.498", "O -1.318 -0.961 -1.720", "H -0.289 1.532 2.615", "H 3.056 1.708 -0.697", "H 1.338 1.176 -2.393", "H 1.850 -0.458 -0.613", "H -0.303 -0.742 1.202", "H -1.832 0.639 0.892", "H 0.980 -1.522 1.741", "H -0.055 -2.372 0.523", "H -0.657 -2.246 -1.089", "H -0.844 -3.670 -0.372", "H -0.777 -0.592 -2.435", "H -1.209 -0.331 -0.961"], "intermediate 1": ["O -0.355 1.442 -0.368", "Si 1.036 0.676 0.252", "F -0.013 -0.485 1.021", "F 2.054 1.840 -0.529", "Ge 1.930 1.205 2.409", "O -2.566 -1.355 0.690", "O -0.228 -1.658 -2.431", "O 1.642 -0.574 -0.712", "O -2.061 -0.130 -1.509", "H -0.158 2.232 -0.894", "H 0.818 1.682 3.376", "H 3.018 2.305 2.409", "H 2.561 -0.043 3.074", "H -1.680 -1.090 1.022", "H -3.206 -0.939 1.289", "H -0.375 -2.599 -2.245", "H 0.494 -1.376 -1.815", "H -1.406 -0.793 -1.957", "H 2.361 -0.287 -1.295", "H -1.444 0.575 -1.097", "H -2.423 -0.628 -0.690"], "saddle 2": ["O -0.654 0.457 1.415", "Si -1.344 0.566 -0.059", "F -2.923 0.823 -0.027", "F -0.795 1.998 -0.546", "Ge -2.426 -2.417 0.959", "O 1.981 1.301 1.659", "O 2.644 1.784 -0.713", "O -0.847 -0.387 -1.285", "O 1.732 -0.002 -2.224", "H -0.845 -0.390 1.862", "H -2.289 -3.761 0.111", "H -4.011 -2.470 1.098", "H -2.115 -3.093 2.370", "H 2.524 0.590 2.037", "H 1.055 0.964 1.667", "H 2.258 2.644 -0.956", "H 2.361 1.571 0.280", "H -1.062 -1.330 -1.154", "H 1.717 0.276 -3.154", "H 2.246 1.054 -1.359", "H 0.793 -0.177 -1.982"], "intermediate 2": ["O -1.384 -1.900 1.873", "Si -2.144 -0.845 0.932", "F -2.484 0.505 1.728", "F -3.585 -1.467 0.619", "Ge -1.047 2.447 -1.572", "O -1.346 -0.487 -0.420", "O 2.382 1.003 -1.153", "O 1.175 -1.177 -0.682", "O 1.332 -2.050 1.785", "H -0.394 -1.954 1.895", "H -1.430 3.760 -0.763", "H 0.492 2.849 -1.781", "H -1.528 2.961 -2.997", "H -1.339 0.499 -0.814", "H 0.193 -0.942 -0.660", "H 1.692 1.672 -1.357", "H 2.854 1.355 -0.381", "H 1.693 -0.288 -0.841", "H 1.379 -1.517 0.247", "H 1.691 -2.943 1.923", "H 1.797 -1.480 2.421"], "saddle 3": ["O -1.388 -1.833 1.905", "Si -2.130 -0.818 0.899", "F -2.534 0.532 1.672", "F -3.553 -1.478 0.566", "Ge -1.038 2.416 -1.541", "O -1.309 -0.459 -0.429", "O 2.411 0.987 -1.169", "O 1.155 -1.181 -0.682", "O 1.334 -2.057 1.787", "H -0.401 -1.911 1.914", "H -1.502 3.667 -0.693", "H 0.473 2.870 -1.758", "H -1.590 2.868 -2.951", "H -1.277 0.615 -0.849", "H 0.167 -0.919 -0.642", "H 1.730 1.665 -1.356", "H 2.902 1.328 -0.403", "H 1.689 -0.311 -0.846", "H 1.368 -1.525 0.242", "H 1.670 -2.959 1.922", "H 1.823 -1.499 2.415"], "the products' complex": ["O -1.669 -1.424 1.020", "Si -2.136 -1.180 -0.495", "F -3.230 -0.009 -0.591", "F -2.967 -2.492 -0.901", "Ge -0.027 2.452 -0.858", "O -1.009 -0.849 -1.579", "O 0.089 0.154 2.250", "O 1.409 -1.760 -1.334", "O 2.401 -0.719 0.968", "H -1.025 -0.819 1.483", "H -1.023 2.008 0.226", "H 0.411 3.902 -0.575", "H -0.707 2.385 -2.236", "H 1.204 1.534 -0.837", "H -0.063 -1.201 -1.490", "H 0.084 0.067 3.217", "H -0.115 1.089 2.075", "H 1.814 -1.365 -0.517", "H 1.970 -1.465 -2.068", "H 2.966 0.050 0.795", "H 1.622 -0.358 1.447"], "intermediate 3": ["O -0.784 0.641 1.521", "Si -1.045 -0.932 1.121", "F 0.056 -1.983 1.728", "F -2.127 -1.204 2.376", "Ge -2.532 -1.651 -0.601", "O 2.832 -0.025 0.392", "O -0.037 1.306 -2.014", "O 0.338 -0.805 -0.402", "O 1.161 2.188 0.301", "H -0.110 1.183 1.050", "H -4.003 -1.652 -0.131", "H -2.181 -3.089 -1.042", "H -2.432 -0.753 -1.852", "H 3.161 -0.341 1.249", "H 3.564 -0.164 -0.230", "H -0.973 1.555 -2.073", "H 0.335 1.869 -1.298", "H 1.269 -0.632 -0.106", "H 0.144 -0.093 -1.077", "H 1.918 1.565 0.372", "H 1.446 3.017 0.715"]}, "run_times": ["search by a learned potential (OrbMol-v2) plus a model of solvation, 2 runs (12 to 21 atoms): 287 to 1,065 s each on 16 vCPUs (AMD EPYC, Intel Xeon).", "convergence of saddles, with the descents to their ends, by B3LYP-D4 in C-PCM water, in PySCF, 6 runs (21 atoms): 236 to 1,668 s each on 8 vCPUs (AMD EPYC, Intel Xeon).", "relaxation of the lowest candidates by B3LYP-D4 in C-PCM water, in PySCF, 6 runs (21 atoms): 39 to 356 s each on 8 vCPUs (AMD EPYC, Intel Xeon).", "vibrations by B3LYP-D4 in C-PCM water, in PySCF, 8 runs (21 atoms): 396 to 497 s each on 16 vCPUs (AMD EPYC, Intel Xeon).", "def2-TZVPD single points in PySCF, in four functionals in SMD water, and in ωB97M-V also in C-PCM and a vacuum, 16 runs (3 to 21 atoms): 18 to 699 s each on 4 vCPUs (AMD EPYC, Intel Xeon).", "search by a learned potential (OrbMol-v2) plus a model of solvation, 4 runs (3 to 9 atoms): 10 to 170 s each on 4 vCPUs (AMD EPYC).", "relaxation of the lowest candidates by B3LYP-D4 in C-PCM water, in PySCF, 5 runs (3 to 12 atoms): 17 to 133 s each on 4 vCPUs (AMD EPYC, Intel Xeon).", "vibrations by B3LYP-D4 in C-PCM water, in PySCF, 5 runs (3 to 12 atoms): 7 to 235 s each on 4 vCPUs (AMD EPYC, Intel Xeon)."]}